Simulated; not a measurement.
{"formula": "Mn3Fe", "space_group": "Immm", "property": "altermagnetism and spin splitting", "method": {"name": "r²SCAN", "program": "dft", "known_error": "Its classing of a given order agreed with a second analysis for all 137 antiferromagnets in our tests, so it is as sure as the calculated order and structure."}, "notes": ["The remaining notes are on the crystal's structure and ground state.", "r²SCAN puts the magnetic metals Cr, Fe and Co too low in energy beside many of their compounds, so one that has been made can seem unstable, most of all where that element is among its competing phases.", "r²SCAN can give a metal moments that are too large, or that the real one lacks, and can choose the wrong order.", "r²SCAN's large moments on Mn made several metals' volumes over 5% too large in our tests."], "caution": "The crystal's structure or ground state is in some doubt; see the notes after the results.", "structure": {"cell": {"a": 3.236, "b": 3.94, "c": 7.895}, "sites": [["Mn", "2a", 0, 0, 0], ["Mn", "4j", 0.5, 0, 0.2517], ["Fe", "2c", 0.5, 0.5, 0]], "relaxed_in": "r²SCAN", "starting_structure": "a calculated one from the Alexandria database"}, "values": {"is_altermagnet": false, "largest_spin_moment_within_a_sphere_μB": 3.3}, "ground_state": {"method": "r²SCAN", "program": "dft", "energy_above_hull_meV_per_atom": 47, "magnetic_order": "antiferromagnetic"}, "notes_on_the_results": {"notes": ["In the calculated order, spins are opposed in all of the Mn2–Mn2 pairs at 2.55 Å and in all of the Mn1–Mn2 pairs at 2.56 Å. An element's sites are numbered as they come in the structure. The real crystal's pattern can be another.", "It isn't an altermagnet, since a translation takes one spin's atoms to the other's, which makes the two spins' bands the same at every k-point. None of the orders that were searched is one.", "The remaining notes are on the crystal's structure and ground state.", "The crystal's relaxation moved far from the starting structure.", "The crystal's relaxation began in space group Imm2 with 4 atoms in the primitive cell, and ended within 0.03 Å of the higher symmetry of space group Immm."]}}